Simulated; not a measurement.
{"formula": "MgZn6Ga2", "space_group": "Immm", "property": "electric field gradients and quadrupole couplings", "method": {"name": "r²SCAN", "program": "dft", "known_error": "In our tests on 74 crystals, 83 quadrupole couplings of various elements lay typically 10% from the measured ones, and within 25% four times in five, though small ones can be far off."}, "notes": ["The gradients are for atoms at rest. Vzz is the tensor's principal value of largest size. A coupling is the size of eQVzz/h, for the isotope's tabulated quadrupole moment Q (Stone, IAEA, INDC(NDS)-0833, 2021). A site's number counts its element's sites in the structure's order."], "caution": "Some of these results are doubtful; see the notes after them.", "values": {"sites": {"Mg": {"Vzz_1e21_V_per_m2": 0.13, "asymmetry": 0.14, "isotope": "25Mg", "quadrupole_coupling_size_MHz": 0.609, "highest_NQR_line_MHz": 0.182}, "Zn1": {"Vzz_1e21_V_per_m2": 4.6, "asymmetry": 0.09, "isotope": "67Zn", "quadrupole_coupling_size_MHz": 13.6, "highest_NQR_line_MHz": 4.06}, "Zn2": {"Vzz_1e21_V_per_m2": 4.03, "asymmetry": 0.7, "isotope": "67Zn", "quadrupole_coupling_size_MHz": 11.9, "highest_NQR_line_MHz": 3.3}, "Ga": {"Vzz_1e21_V_per_m2": 3.84, "asymmetry": 0.94, "Vzz_axis": "along a", "isotope": "69Ga", "quadrupole_coupling_size_MHz": 15.9, "highest_NQR_line_MHz": 9.04}}}, "structure": {"cell": {"a": 3.063, "b": 7.475, "c": 12.743}, "sites": [["Mg", "2a", 0, 0, 0], ["Zn", "4h", 0, 0.1731, 0.5], ["Zn", "8l", 0, 0.3274, 0.3249], ["Ga", "4j", 0.5, 0, 0.3533]], "relaxed_in": "r²SCAN", "starting_structure": "a calculated one from the Alexandria database"}, "ground_state": {"method": "r²SCAN", "program": "dft", "energy_above_hull_meV_per_atom": 101, "magnetic_order": "none"}, "notes_on_the_results": {"notes": ["By Löwdin's projections, Ga's p orbital along the axis of Vzz holds 0.83 electrons, and the two across it 1.11 each on average. These counts move charge from anions to cations, so they compare only between sites with like neighbours, and to about 0.03 electron. In our tests such counts followed large changes of a gradient, but not always those of about 10%.", "At Mg, Zn1 and Zn2, a coarser mesh of k-points may change the gradient by up to a quarter, or by 0.04 × 10²¹ V/m² where it is small.", "Where the asymmetry is near 1, Vzz's sign and axis say little."]}, "run_times": {"this_property": ["r²SCAN single point with electric field gradients, 2 runs (9 atoms): 12 s (1,536 k-points) and 26 s (3,240 k-points) on 16 vCPUs (AMD EPYC).", "r²SCAN single point (9 atoms, 640 k-points): 46 s on 4 vCPUs (AMD EPYC).", "Together these used 13 vCPU-minutes."]}}